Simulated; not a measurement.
{"formula": "Rb2KSbF6", "space_group": "R3", "property": "spin–orbit splittings at the band edges", "method": {"name": "r²SCAN with spin–orbit coupling", "program": "dft", "known_error": "In our tests on 11 semiconductors with no atom heavier than tellurium, r²SCAN's split-off energies were typically 5% under the measured ones (in Carrier and Wei, arXiv:cond-mat/0403409), while its gaps are usually too narrow, and its spin splittings have had only one test against measurement (Sakano et al., arXiv:1205.3005)."}, "notes": ["The bands, and so the gap, were made self-consistent with spin–orbit coupling, with no atom moved.", "Coordinates of k are in the reciprocal axes of the conventional cell.", "The remaining notes are on the crystal's structure and ground state.", "The gap of a halide in r²SCAN is typically 25 to 35% too narrow, by our tests."], "structure": {"cell": {"a": 6.723, "c": 15.042}, "sites": [["Rb", "3a", 0, 0, 0], ["Rb", "3a", 0, 0, 0.4954], ["K", "3a", 0, 0, 0.2451], ["Sb", "3a", 0, 0, 0.7498], ["F", "9b", 0.0789, 0.3583, 0.7976], ["F", "9b", 0.1368, 0.7266, 0.3273]], "relaxed_in": "r²SCAN", "starting_structure": "a calculated one from the Alexandria database"}, "values": {"r²SCAN_gap_without_the_coupling_eV": 5.04, "r²SCAN_gap_with_the_coupling_eV": 4.97, "valence_top_at": "near k = (0.47, −0.24, 1.46)", "conduction_bottom_at": "near k = (0.42, 0, 0.54)", "valence_spin_splitting_meV": 3, "conduction_spin_splitting_meV": 36, "conduction_spin_splitting_coefficient_α_eV_Å": 0.22}, "ground_state": {"method": "r²SCAN", "program": "dft", "energy_above_hull_meV_per_atom": 53, "magnetic_order": "none"}, "notes_on_the_results": {"notes": ["Without the coupling, neither edge is a threefold level that lies clear of the other bands, so no split-off energy is given.", "Spins at the valence edge: the band's two branches lie 2.9 meV apart. The edge is a valley away from the k-points at which time reversal makes them meet, so it has no linear coefficient.", "Spins at the conduction edge: the band's two branches lie 36 meV apart. The edge lies 0.092 Å⁻¹ from the zone-boundary point k = (0.5, 0, 0.5), where time reversal makes them meet, and 11 meV lower than the band there. Near that point they part by 2αk, with a linear coefficient α of 0.22 eV Å roughly along [3 2 0] and next to nothing across it. The spins keep mostly to one axis, roughly along [1 −3 −1]. Their component along it makes up 96% of their squared length, with each direction of k weighted by its splitting squared. The points that are equivalent to it, or nearly, have other axes, and over them all the share is 43%. Rashba's pattern makes up 45% of the spins' squared length, with the same weights."]}, "run_times": {"this_property": ["r²SCAN+SOC single point with band energies (10 atoms, 4×4×4 k-mesh, with a search for the band edges over many further k-points): 19 s on 16 vCPUs (Intel Xeon)."]}}